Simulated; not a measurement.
{"formula": "Ca2TiPt4Ge3", "space_group": "P-4m2", "property": "electric field gradients and quadrupole couplings", "method": {"name": "r²SCAN", "program": "dft", "known_error": "These runs use's own PAW data, which differ from the ground state's."}, "notes": ["The gradients are for atoms at rest. Vzz is the tensor's principal value of largest size. A coupling is the size of eQVzz/h, for the isotope's tabulated quadrupole moment Q (Stone, IAEA, INDC(NDS)-0833, 2021). A site's number counts its element's sites in the structure's order.", "Spin–orbit coupling is left out, which can move the gradients at and beside Pt. In our tests it moved some heavy elements' by next to nothing, and Bi's in Bi₂Se₃ by over half."], "caution": "Some of these results are doubtful; see the notes after them.", "values": {"sites": {"Ca": {"Vzz_1e21_V_per_m2": -0.87, "asymmetry": 0.7, "isotope": "43Ca", "quadrupole_coupling_size_MHz": 0.86, "highest_NQR_line_MHz": 0.175}, "Ti": {"Vzz_1e21_V_per_m2": 0.79, "asymmetry": 0.0, "isotope": "49Ti", "quadrupole_coupling_size_MHz": 4.73, "highest_NQR_line_MHz": 1.01}, "Pt1": {"Vzz_1e21_V_per_m2": -5.34, "asymmetry": 0.0, "Vzz_axis": "along c"}, "Pt2": {"Vzz_1e21_V_per_m2": -4.01, "asymmetry": 0.0, "Vzz_axis": "along c"}, "Pt3": {"Vzz_1e21_V_per_m2": 35.3, "asymmetry": 0.01, "Vzz_axis": "at right angles to c"}, "Ge1": {"Vzz_1e21_V_per_m2": 4.72, "asymmetry": 0.0, "isotope": "73Ge", "quadrupole_coupling_size_MHz": 22.3, "highest_NQR_line_MHz": 3.72}, "Ge2": {"Vzz_1e21_V_per_m2": -6.3, "asymmetry": 0.32, "isotope": "73Ge", "quadrupole_coupling_size_MHz": 29.9, "highest_NQR_line_MHz": 4.94}}}, "structure": {"cell": {"a": 4.09, "c": 11.068}, "sites": [["Ca", "2g", 0, 0.5, 0.2591], ["Ti", "1a", 0, 0, 0], ["Pt", "1c", 0.5, 0.5, 0.5], ["Pt", "1d", 0, 0, 0.5], ["Pt", "2g", 0, 0.5, 0.859], ["Ge", "1b", 0.5, 0.5, 0], ["Ge", "2g", 0, 0.5, 0.6374]], "relaxed_in": "r²SCAN", "starting_structure": "a calculated one from the Alexandria database"}, "ground_state": {"method": "r²SCAN", "program": "dft", "energy_above_hull_meV_per_atom": 53, "magnetic_order": "none"}, "notes_on_the_results": {"notes": ["By Löwdin's projections in the DFT code, Pt1's d orbitals hold 8.97 electrons, and dxy + dx²−y² − (dxz + dyz)/2 − dz² is −0.04, with z along the axis of Vzz; Pt2's d orbitals hold 8.97 electrons, and dxy + dx²−y² − (dxz + dyz)/2 − dz² is −0.04, with z along the axis of Vzz; Pt3's d orbitals hold 8.96 electrons, and dxy + dx²−y² − (dxz + dyz)/2 − dz² is +0.01, with z along the axis of Vzz. These counts move charge from anions to cations, so they compare only between sites with like neighbours, and to about 0.03 electron. A positive imbalance makes Vzz more positive, but uneven p orbitals, which aren't counted, often outweigh it.", "The gradient at Pt1, Pt2 and Pt3 is what is left of large parts that cancel.", "At Ca, Ti, Ge1 and Ge2, a coarser mesh of k-points may change the gradient by up to a quarter, or by 0.04 × 10²¹ V/m² where it is small.", "We haven't compared a gradient at Pt1, Pt2 and Pt3 with measurement, so the known error doesn't cover it."]}, "run_times": {"this_property": ["r²SCAN single point with electric field gradients (10 atoms, 2,000 k-points): 1.7 min on 4 vCPUs (Intel Xeon).", "r²SCAN single point with electric field gradients on a coarser k-mesh as a check (10 atoms, 968 k-points): 89 s on 4 vCPUs (Intel Xeon).", "r²SCAN single point (10 atoms, 432 k-points): 31 s on 4 vCPUs (AMD EPYC).", "Together these used 15 vCPU-minutes."]}}